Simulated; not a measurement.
{"formula": "Ca2Pt2ZnSn3", "space_group": "Cm", "property": "relaxed structure and formation energy", "method": {"name": "r²SCAN", "program": "our DFT code", "known_error": "On alloys and other crystals with few anions or none in our tests, it missed measured formation enthalpies by 0.05 eV per atom and volumes by 1.5% on average. Its competing phases and elements may have used any of our builds. Put on one zero, their energies agreed within 0.13 meV per atom in nine of ten, but about one magnetic run in fifty ended in another state."}, "notes": ["A learned potential took the relaxation's first steps, and DFT finished it. No distortion of lower symmetry was looked for, except any that an order of spins or orbitals brings, so the crystal may be unstable against one.", "The values with spin–orbit coupling rest on a further run, with no atom moved. All the others leave it out. In our tests on six compounds, our DFT code and VASP differed by 0.01 eV per atom on average in the coupling's effect on the formation energy.", "The hull is built from a list of measured and predicted phases of these elements, in the same method. Most of those were relaxed by a learned potential and then loosely by DFT, which in a few left the potential's cell as it was.", "In our tests the cohesive energies of 22 transition metals missed by 0.4 eV per atom on average, and a compound carries its elements' errors in proportion.", "The states at the Fermi level are averaged over about 0.1 eV.", "A label such as Ca1 counts that element's sites, in the structure's order.", "The formation energy is relative to fcc Ca, fcc Pt, hcp Zn and grey Sn.", "Our list of phases has no other structure of this formula, so none was compared.", "r²SCAN puts grey tin, the reference for Sn, about 0.1 eV per atom too far below white tin, the metal (against the real difference in Mehl et al., arXiv:2010.07168). So a metal's formation energy can be about 0.1 eV too high for each Sn atom, as our fit to measured intermetallics also finds, with a wide scatter. That changes its energy above the hull only where elemental Sn is a competing phase."], "structure": {"cell": {"a": 10.742, "b": 4.397, "c": 7.369, "beta": 90.26}, "sites": [["Ca", "2a", 0, 0, 0], ["Ca", "2a", 0.1432, 0, 0.4733], ["Pt", "2a", 0.2771, 0, 0.9972], ["Pt", "2a", 0.8572, 0, 0.4946], ["Zn", "2a", 0.7217, 0, 0.1906], ["Sn", "2a", 0.429, 0, 0.6981], ["Sn", "2a", 0.4301, 0, 0.2898], ["Sn", "2a", 0.7071, 0, 0.7992]], "relaxed_in": "r²SCAN", "before_relaxation": {"source": "a calculated one from the Open Quantum Materials Database", "space_group": "Cm", "cell": {"a": 10.793, "b": 4.416, "c": 7.486, "beta": 90.16}, "sites": [["Ca", "2a", 0, 0, 0], ["Ca", "2a", 0.1412, 0, 0.4748], ["Pt", "2a", 0.2772, 0, 0.9963], ["Pt", "2a", 0.8553, 0, 0.4936], ["Zn", "2a", 0.7195, 0, 0.1916], ["Sn", "2a", 0.4281, 0, 0.6977], ["Sn", "2a", 0.4288, 0, 0.289], ["Sn", "2a", 0.7066, 0, 0.7981]]}}, "values": {"formation_energy_eV_per_atom": -0.77, "energy_above_hull_meV_per_atom": 12, "cohesive_energy_eV_per_atom": 4.12, "band_gap_eV": 0.0, "states_at_fermi_level_per_eV_per_atom": 0.3, "unenhanced_sommerfeld_coefficient_mJ_per_K2_per_mol_of_atoms": 0.7, "density_g_per_cm3": 8.51, "volume_Å3_per_atom": 21.75, "magnetic_order": "none", "formation_energy_with_spin_orbit_eV_per_atom": -0.755, "band_gap_with_spin_orbit_eV": 0.0, "states_at_fermi_level_with_spin_orbit_per_eV_per_atom": 0.3, "dimensions_of_bonding": 3, "is_polar": true, "nearest_neighbours_Å": {"Pt–Zn": 2.67, "Pt–Sn": 2.71, "Ca–Pt": 2.98}, "neighbours": {"Ca1": "3 Pt (1 at 2.98 and 2 at 3.25 Å), 7 Sn at 3.16 to 3.47 Å, 3 Zn (1 at 3.31 and 2 at 3.53 Å) and 1 Ca at 3.81 Å", "Ca2": "3 Pt (1 at 3.08 and 2 at 3.18 Å), 2 Zn at 3.15 Å, 8 Sn at 3.33 to 3.59 Å and 1 Ca at 3.81 Å [1 more Pt at 3.80 Å]", "Pt1": "2 Zn at 2.69 Å, 4 Sn (1 at 2.71, 2 at 2.74 and 1 at 2.75 Å) and 3 Ca (1 at 2.98 and 2 at 3.25 Å)", "Pt2": "1 Zn at 2.67 Å, 5 Sn (3 at 2.77 and 2 at 2.78 Å) and 3 Ca (1 at 3.08 and 2 at 3.18 Å)", "Zn": "3 Pt (1 at 2.67 and 2 at 2.69 Å), 4 Sn (1 at 2.89 and 3 at 3.22 Å) and 5 Ca (2 at 3.15, 1 at 3.31 and 2 at 3.53 Å)", "Sn1": "3 Pt (1 at 2.75 and 2 at 2.77 Å), 4 Sn (1 at 3.01, 1 at 3.08 and 2 at 3.33 Å) and 5 Ca (2 at 3.22, 1 at 3.48 and 2 at 3.59 Å)", "Sn2": "3 Pt (1 at 2.71 and 2 at 2.78 Å), 1 Sn at 3.01 Å, 5 Ca (2 at 3.16, 1 at 3.37 and 2 at 3.45 Å) and 3 Zn at 3.22 Å", "Sn3": "3 Pt (2 at 2.74 and 1 at 2.77 Å), 1 Zn at 2.89 Å, 3 Sn (1 at 3.08 and 2 at 3.33 Å) and 5 Ca (2 at 3.33, 2 at 3.46 and 1 at 3.47 Å)"}, "lowest_mixture_of_other_formulas": [{"formula": "Ca2Pt3Sn5", "space_group": "Pnma", "share_of_atoms": 0.417, "formation_energy_eV_per_atom": -0.773, "structure_is_from": "the Materials Project"}, {"formula": "CaPtSn", "space_group": "Pnma", "share_of_atoms": 0.312, "formation_energy_eV_per_atom": -1.0, "structure_is_from": "the Materials Project"}, {"formula": "CaZnSn", "space_group": "P6_3mc", "share_of_atoms": 0.188, "formation_energy_eV_per_atom": -0.59, "structure_is_from": "the Materials Project"}, {"formula": "PtZn3", "space_group": "I4/mmm", "share_of_atoms": 0.083, "formation_energy_eV_per_atom": -0.441, "structure_is_from": "the Materials Project"}], "energy_above_that_mixture_meV_per_atom": 12}, "notes_on_the_results": {"notes": ["No lower state came from starting with parallel spins."]}, "run_times": {"relaxation_and_ground_state": ["The learned potential PET-MAD, first guess at the structure, which DFT may not use (8 atoms): 11 s on 4 vCPUs (AMD EPYC).", "Our DFT code, r²SCAN single point, 4 runs (8 atoms): from 14 s (200 k-points, light settings) to 24 s (200 k-points, spin-polarised, light settings) on 4 vCPUs (AMD EPYC), summing to 77 s.", "Our DFT code, r²SCAN single point (8 atoms, 540 k-points): 13 s on 16 vCPUs (AMD EPYC).", "Our DFT code, r²SCAN relaxation, 2 runs (8 atoms): 16 s (240 k-points, 6 steps) and 22 s (540 k-points, 4 steps) on 16 vCPUs (AMD EPYC).", "Our DFT code, r²SCAN single point with band energies (8 atoms, 288 k-points, bands at 353 k-points): 18 s on 16 vCPUs (AMD EPYC).", "Our DFT code, r²SCAN single point with density of states (8 atoms, 108 k-points, 864-point k-mesh for the density of states): 19 s on 16 vCPUs (AMD EPYC).", "Our DFT code, r²SCAN+SOC single point with density of states (8 atoms, 108 k-points, 864-point k-mesh for the density of states): 54 s on 16 vCPUs (AMD EPYC).", "Together these used 44 vCPU-minutes."]}}